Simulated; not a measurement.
{"property": "hyperfine couplings of a paramagnetic defect, as ESR and ENDOR would see them", "host": "α-Al₂O₃", "formula": "Al2O3", "defect": "C on a site of Al next to Si on a site of Al", "symbol": "C_Al–Si_Al", "charge": 1, "spin_S": "1/2", "method": "Every coupling is calculated by DFT, and not measured, in the plane-wave PAW program VASP 6.6.1 (a patched build), with the tensors as in Szász, Hornos, Marsman and Gali (Phys. Rev. B 88, 075202). Each is under its method's name: the screened hybrid HSE06; DD-PBE0, an unscreened hybrid with a share of 1/ε∞ = 0.322 of exact exchange (with ε∞ from r²SCAN in our DFT code); the meta-GGA r²SCAN; or the GGA PBEsol. With less exact exchange a trapped carrier tends to spread further. The cell has 190 sites, on r²SCAN's lattice from our DFT code, with the Γ point alone, a cutoff of 400 eV and the PAW files Al_GW, C, O and Si_GW. The starting structure and the spin came from an earlier search over sites, shapes and spins, in r²SCAN and HSE06 in our DFT code. HSE06 relaxed it at that spin, aiming at forces under 0.05 eV/Å. Each method was then made self-consistent at that one structure and spin, from HSE06's orbitals. The contact term includes VASP's perturbative term for the core's polarisation at C and O, which VASP finds with a GGA's potential in every method. It leaves out the frozen core's polarisation at Al and Si. The calculation is scalar-relativistic, with no spin–orbit coupling, and so has no g shift and no orbital term. It has no vibrations either. Nuclear spins, moments and abundances are from EasySpin's table, after Stone (IAEA INDC(NDS)-0658 and 0650).", "lab_check": "For nuclei other than transition-metal guests' own, the method passed its check against 73 measured couplings of 45 centres: HSE06's median error in a coupling's size was 7%, with 65 within 30%. DD-PBE0's was 7%, r²SCAN's 10% and PBEsol's 19%. HSE06's median error in 16 measured quadrupole couplings' sizes was 8%, and 58 of 71 centres had the point group of their source's model. Signs weren't checked, and many of the measured values were read from abstracts or from others' tables. Another 8 measured centres have no finished calculation.", "known_error": "In tests in HSE06 on a few centres, the largest coupling of the atom with the most spin changed by up to 7% in a cell twice as large (5 centres, in SiC, AlN, Si₃N₄ and HfO₂), by up to 3% with a higher cutoff and finer grids (9 centres), and by under 1% when relaxed further (10). In the first two of those tests, weaker couplings changed by up to 11% and 6%. All of those were at the Γ point. For five more centres in smaller cells of InGaZnO₄, In₂O₃ and ZnO, three of them at a mean-value point, the higher cutoff and finer grids changed none by over 4%. In narrower gaps the spin reaches further, and the errors are larger: for Se⁺ in Si, in PBEsol, 512 sites on a mesh changed the nearest Si's coupling by about 20%, and a weaker one by over a factor of two. Each PAW file was tested on a few small radicals or free ions, against all-electron X2C in PySCF in the same functional, with the coupling's operator by our own code. Each isotope below has VASP's error in a for the worst test with s-like spin, and for the worst with pure p or d spin, whose a comes from polarisation alone, where there was such a test. Those errors are percentages of the all-electron HSE06 value, and a positive one lies on the side away from zero. With p or d spin, much of r²SCAN's and PBEsol's difference from HSE06 in a is this error in the core's treatment, so b and the atoms' spins compare the functionals more fairly. The field gradients weren't tested in that way. Quadrupole couplings of B, Zn, Ga, Ge and In may be somewhat off. Searching 61 defects again, with three times the random moves, found a lower state at 7 of their 183 stable charges (4%).", "definitions": "Couplings are for H = S·A·I, with the state's whole spin S, and include the sign of the isotope's magnetic moment. The isotropic part a is the contact term. The axial part b is half of the dipolar principal value of largest size, so an axial tensor has a + 2b along its axis and a − b across it. At g = 2, 28.0 MHz splits a line by 1 mT. Vzz is the electric field gradient's principal value of largest size, and η is |Vxx − Vyy|/|Vzz|. In the methods other than HSE06, b and Vzz are from the principal values whose axes lie nearest to HSE06's. An atom's spin is the net spin, in electrons, of all the space that is nearer to it than to any other atom, so a vacancy's is shared among its neighbours. The parts by angular momentum are those within its PAW sphere, which misses much of a diffuse orbital and can take in some of a neighbour's. Places are in Å from the defect's middle. They and the axes are in the Cartesian frame of the primitive cell below. A small v is a vacancy.", "notes": ["The quadrupole coupling of Al may be somewhat too small, through its PAW file."], "structure_in_HSE06": {"in_words": "One C lies between the sites, with 3 O at 1.39 Å. One Si lies on a 6-fold site of Al, with 6 O at 1.77 to 1.87 Å. A 6-fold site of Al is empty, 1.11 Å from the C and 2.47 Å from the Si. Those two atoms are 3.58 Å apart.", "atoms_as_element_x_y_z_spin": ["C 0.00 0.00 1.56 0.68", "Si 0.00 0.00 -2.02 0.00", "O 0.73 -1.16 1.34 0.07", "O -1.37 -0.05 1.34 0.07", "O 0.64 1.21 1.34 0.07", "O -0.73 1.28 -1.04 0.00", "O -0.74 -1.27 -1.04 0.00", "O 1.47 -0.01 -1.04 0.00", "O 0.87 1.31 -3.02 0.00", "O 0.70 -1.41 -3.02 0.00", "O -1.57 0.10 -3.02 0.00", "O -0.92 1.41 3.51 0.02", "O 1.69 0.10 3.51 0.02", "O -0.76 -1.51 3.51 0.02"]}, "spin_on_all_atoms_by_element": {"HSE06": {"Al": 0.05, "C": 0.68, "O": 0.27, "Si": 0.0}, "DD-PBE0": {"Al": 0.05, "C": 0.69, "O": 0.27, "Si": 0.0}, "r²SCAN": {"Al": 0.05, "C": 0.69, "O": 0.26, "Si": 0.0}, "PBEsol": {"Al": 0.06, "C": 0.63, "O": 0.31, "Si": 0.0}}, "isotopes": {"¹³C": {"I": "1/2", "γ/2π_MHz/T": 10.708, "natural_abundance_percent": 1.07, "tests_on_radicals": {"with s-like spin": {"all_electron_a_in_HSE06_MHz": 288, "VASP's_error_percent": {"HSE06": 1, "r²SCAN": 9, "PBEsol": 5}}, "with pure p spin": {"all_electron_a_in_HSE06_MHz": 83.2, "VASP's_error_percent": {"HSE06": 5, "r²SCAN": 40, "PBEsol": 19}}, "VASP's_error_in_b_in_HSE06_percent": 3}}, "²⁹Si": {"I": "1/2", "γ/2π_MHz/T": -8.465, "natural_abundance_percent": 4.6832, "tests_on_radicals": {"with s-like spin": {"all_electron_a_in_HSE06_MHz": -416, "VASP's_error_percent": {"HSE06": 1, "r²SCAN": -5, "PBEsol": 2}}, "with pure p spin": {"all_electron_a_in_HSE06_MHz": -145, "VASP's_error_percent": {"HSE06": 3, "r²SCAN": -15, "PBEsol": 8}}, "VASP's_error_in_b_in_HSE06_percent": -1}}, "¹⁷O": {"I": "5/2", "γ/2π_MHz/T": -5.774, "Q_barn": -0.0256, "natural_abundance_percent": 0.038, "tests_on_radicals": {"with s-like spin": {"all_electron_a_in_HSE06_MHz": -275, "VASP's_error_percent": {"HSE06": 3, "r²SCAN": 15, "PBEsol": 6}}, "with pure p spin": {"all_electron_a_in_HSE06_MHz": -58.8, "VASP's_error_percent": {"HSE06": 5, "r²SCAN": 69, "PBEsol": 19}}, "VASP's_error_in_b_in_HSE06_percent": 2}}, "²⁷Al": {"I": "5/2", "γ/2π_MHz/T": 11.103, "Q_barn": 0.1466, "natural_abundance_percent": 100.0, "tests_on_radicals": {"with s-like spin": {"all_electron_a_in_HSE06_MHz": 640, "VASP's_error_percent": {"HSE06": -1, "r²SCAN": -5, "PBEsol": 0}}, "with pure p spin": {"all_electron_a_in_HSE06_MHz": -118, "VASP's_error_percent": {"HSE06": 4, "r²SCAN": 11, "PBEsol": -4}}, "VASP's_error_in_b_in_HSE06_percent": 0}}}, "about_the_shells": "No symmetry was imposed on the runs. The approximate point group has those of the crystal's operations that keep the nearby atoms within 0.07 Å (0.2 Å in a flexible network, if its bonds match), and the main spins and their couplings within 15%, in HSE06 or on a mesh if one was run. Spins and tensors are averaged over it, since the supercell and its k-point often have less symmetry than the defect. Where they split like nuclei by more than that, the group found is too low. A shell is the nuclei of one element that lie about as far from the defect's middle and whose principal values match within about 5% of the largest, by symmetry or by chance. Its values are their mean, and its place, neighbours and axis are those of one of them. Only the defect's own atoms, those with the most spin and the most strongly coupled are given, and none that lies nearly as close to the defect's image in the next cell. The values are for one frozen structure, whose spin can be gathered on fewer atoms than ESR finds. A real centre that hops or tunnels between like distortions shows their average, and one on another of the host's sites may differ.", "approximate_point_group": "C3", "shells": [{"nucleus": "¹³C", "count": 1, "role": "the defect's own and the one with the most spin in HSE06", "place_Å": "0.00 0.00 1.56", "neighbours": "3 O at 1.39 Å", "spin_on_each_atom": {"HSE06": 0.677, "DD-PBE0": 0.687, "r²SCAN": 0.687, "PBEsol": 0.628}, "spin_in_its_sphere_in_HSE06": {"s": 0.063, "p": 0.399}, "isotropic_a_MHz": {"HSE06": 384, "DD-PBE0": 395, "r²SCAN": 439, "PBEsol": 331}, "core's_part_of_a_in_HSE06_MHz": -88.0, "axial_b_MHz": {"HSE06": 80.2, "DD-PBE0": 81.3, "r²SCAN": 83.9, "PBEsol": 73.8}, "principal_values_in_HSE06_MHz": [544, 303, 303], "axis_of_b_in_HSE06": "0.00 0.00 1.00"}, {"nucleus": "²⁹Si", "count": 1, "role": "the defect's own", "place_Å": "0.00 0.00 -2.02", "from_the_nearest_atom_with_the_most_spin_Å": 3.58, "neighbours": "6 O at 1.77 to 1.87 Å", "spin_on_each_atom": {"HSE06": 0.0, "DD-PBE0": 0.0, "r²SCAN": 0.0, "PBEsol": 0.0}, "isotropic_a_MHz": {"HSE06": -0.71, "DD-PBE0": -0.64, "r²SCAN": -0.8, "PBEsol": -1.27}, "axial_b_MHz": {"HSE06": -0.26, "DD-PBE0": -0.26, "r²SCAN": -0.26, "PBEsol": -0.25}, "principal_values_in_HSE06_MHz": [-1.22, -0.46, -0.46], "axis_of_b_in_HSE06": "0.00 0.00 1.00"}, {"nucleus": "¹⁷O", "count": 3, "place_Å": "0.73 -1.16 1.34", "from_the_nearest_atom_with_the_most_spin_Å": 1.39, "neighbours": "1 C at 1.39 Å and 3 Al at 1.97 to 2.17 Å", "spin_on_each_atom": {"HSE06": 0.067, "DD-PBE0": 0.065, "r²SCAN": 0.064, "PBEsol": 0.073}, "spin_in_its_sphere_in_HSE06": {"s": 0.002, "p": 0.041}, "isotropic_a_MHz": {"HSE06": -15.3, "DD-PBE0": -15.9, "r²SCAN": -22.4, "PBEsol": -11.3}, "core's_part_of_a_in_HSE06_MHz": 8.12, "axial_b_MHz": {"HSE06": -13.6, "DD-PBE0": -13.6, "r²SCAN": -13.6, "PBEsol": -13.4}, "principal_values_in_HSE06_MHz": [-42.5, -3.07, -0.19], "axis_of_b_in_HSE06": "-0.09 0.30 0.95", "quadrupole_coupling_eQVzz/h_MHz": {"HSE06": -9.03, "DD-PBE0": -9.13, "r²SCAN": -9.05, "PBEsol": -8.48}, "η_in_HSE06": 0.25}, {"nucleus": "²⁷Al", "count": 3, "place_Å": "-0.05 2.65 -0.09", "from_the_nearest_atom_with_the_most_spin_Å": 3.12, "neighbours": "6 O at 1.80 to 2.14 Å", "spin_on_each_atom": {"HSE06": 0.007, "DD-PBE0": 0.007, "r²SCAN": 0.007, "PBEsol": 0.009}, "spin_in_its_sphere_in_HSE06": {"s": 0.002, "p": 0.002, "d": 0.001}, "isotropic_a_MHz": {"HSE06": 15.7, "DD-PBE0": 14.5, "r²SCAN": 16.8, "PBEsol": 21.8}, "axial_b_MHz": {"HSE06": 1.48, "DD-PBE0": 1.44, "r²SCAN": 1.5, "PBEsol": 1.64}, "principal_values_in_HSE06_MHz": [18.7, 14.3, 14.1], "axis_of_b_in_HSE06": "-0.35 0.72 -0.60", "quadrupole_coupling_eQVzz/h_MHz": {"HSE06": 6.59, "DD-PBE0": 6.64, "r²SCAN": 6.31, "PBEsol": 6.32}, "η_in_HSE06": 0.28}, {"nucleus": "¹⁷O", "count": 3, "place_Å": "-0.92 1.41 3.51", "from_the_nearest_atom_with_the_most_spin_Å": 2.57, "neighbours": "4 Al at 1.84 to 1.96 Å", "spin_on_each_atom": {"HSE06": 0.018, "DD-PBE0": 0.017, "r²SCAN": 0.018, "PBEsol": 0.019}, "spin_in_its_sphere_in_HSE06": {"s": 0.001, "p": 0.01}, "isotropic_a_MHz": {"HSE06": -6.8, "DD-PBE0": -6.92, "r²SCAN": -7.93, "PBEsol": -6.38}, "core's_part_of_a_in_HSE06_MHz": 1.73, "axial_b_MHz": {"HSE06": -2.75, "DD-PBE0": -2.76, "r²SCAN": -2.98, "PBEsol": -2.78}, "principal_values_in_HSE06_MHz": [-12.3, -4.14, -3.96], "axis_of_b_in_HSE06": "-0.43 0.79 0.43", "quadrupole_coupling_eQVzz/h_MHz": {"HSE06": 2.49, "DD-PBE0": 2.5, "r²SCAN": 2.4, "PBEsol": 2.33}, "η_in_HSE06": 0.53}, {"nucleus": "²⁷Al", "count": 1, "place_Å": "0.00 0.00 4.32", "from_the_nearest_atom_with_the_most_spin_Å": 2.76, "neighbours": "6 O at 1.88 to 1.96 Å", "spin_on_each_atom": {"HSE06": 0.011, "DD-PBE0": 0.01, "r²SCAN": 0.009, "PBEsol": 0.013}, "spin_in_its_sphere_in_HSE06": {"s": -0.001, "d": 0.002}, "isotropic_a_MHz": {"HSE06": -6.78, "DD-PBE0": -7.29, "r²SCAN": -7.2, "PBEsol": -2.65}, "axial_b_MHz": {"HSE06": 1.54, "DD-PBE0": 1.51, "r²SCAN": 1.41, "PBEsol": 1.7}, "principal_values_in_HSE06_MHz": [-8.32, -8.32, -3.71], "axis_of_b_in_HSE06": "0.00 0.00 1.00", "quadrupole_coupling_eQVzz/h_MHz": {"HSE06": 1.8, "DD-PBE0": 1.84, "r²SCAN": 1.71, "PBEsol": 1.6}, "η_in_HSE06": 0.0}, {"nucleus": "²⁷Al", "count": 3, "place_Å": "-2.40 -1.42 2.67", "from_the_nearest_atom_with_the_most_spin_Å": 3.0, "neighbours": "6 O at 1.82 to 2.17 Å", "spin_on_each_atom": {"HSE06": 0.003, "DD-PBE0": 0.003, "r²SCAN": 0.003, "PBEsol": 0.004}, "spin_in_its_sphere_in_HSE06": {"s": 0.001, "p": 0.001, "d": 0.001}, "isotropic_a_MHz": {"HSE06": 5.6, "DD-PBE0": 5.22, "r²SCAN": 6.08, "PBEsol": 7.51}, "axial_b_MHz": {"HSE06": 1.16, "DD-PBE0": 1.14, "r²SCAN": 1.17, "PBEsol": 1.28}, "principal_values_in_HSE06_MHz": [7.93, 4.62, 4.26], "axis_of_b_in_HSE06": "0.67 0.62 -0.42", "quadrupole_coupling_eQVzz/h_MHz": {"HSE06": 5.09, "DD-PBE0": 5.13, "r²SCAN": 4.88, "PBEsol": 4.9}, "η_in_HSE06": 0.58}, {"nucleus": "²⁷Al", "count": 3, "place_Å": "-0.04 -2.77 2.19", "from_the_nearest_atom_with_the_most_spin_Å": 2.84, "neighbours": "6 O at 1.84 to 1.97 Å", "spin_on_each_atom": {"HSE06": 0.001, "DD-PBE0": 0.001, "r²SCAN": 0.001, "PBEsol": 0.002}, "isotropic_a_MHz": {"HSE06": 2.55, "DD-PBE0": 2.41, "r²SCAN": 2.61, "PBEsol": 3.01}, "axial_b_MHz": {"HSE06": 0.96, "DD-PBE0": 0.96, "r²SCAN": 0.96, "PBEsol": 0.96}, "principal_values_in_HSE06_MHz": [4.47, 1.63, 1.54], "axis_of_b_in_HSE06": "0.15 0.99 -0.02", "quadrupole_coupling_eQVzz/h_MHz": {"HSE06": 5.8, "DD-PBE0": 5.83, "r²SCAN": 5.59, "PBEsol": 5.67}, "η_in_HSE06": 0.42}], "agreement_between_methods": {"about": "Each is against HSE06. The overlap is 1 − Σ|s − s′|/Σ(|s| + |s′|) over all atoms, and is 1 where their spins are the same. The counts and the mean are over the shells above that have a principal value of 5 MHz or more in HSE06, and the mean is of the changes' sizes, in the principal value whose axis lies nearest to that of HSE06's largest.", "DD-PBE0": {"overlap_of_the_atoms'_spins": 0.99, "shells_with_the_same_sign_of_a": "6 of 6", "same_strongest_shell": true, "mean_change_in_the_largest_principal_value_percent": 4}, "r²SCAN": {"overlap_of_the_atoms'_spins": 0.99, "shells_with_the_same_sign_of_a": "6 of 6", "same_strongest_shell": true, "mean_change_in_the_largest_principal_value_percent": 10}, "PBEsol": {"overlap_of_the_atoms'_spins": 0.95, "shells_with_the_same_sign_of_a": "6 of 6", "same_strongest_shell": true, "mean_change_in_the_largest_principal_value_percent": 22}}, "host_crystal": {"space_group": "R-3c", "primitive_cell_Å": ["-4.7596 0.0000 0.0000", "2.3798 -4.1219 0.0000", "-2.3798 1.3740 4.3321"], "supercell_matrix": [[-2, -3, -1], [0, 2, -1], [3, 0, -1]], "nearest_image_Å": 12.7}, "run_times": ["a rough start in PBEsol or PBEsol+U, an HSE06 relaxation, and the couplings in HSE06 and then in the three other methods, in VASP (190 atoms): 5,919 s on 16 vCPUs (AMD EPYC)."]}